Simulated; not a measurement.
{"formula": "PuRu2Si2", "space_group": "I4/mmm", "property": "altermagnetism and spin splitting", "method": {"name": "r²SCAN", "program": "dft", "known_error": "Its classing of a given order agreed with a second analysis for all 137 antiferromagnets in our tests, so it is as sure as the calculated order and structure."}, "notes": ["In the calculated order, spins are opposed in half of the Pu–Pu pairs at 4.18 Å and in half at 5.67 Å. The real crystal's pattern can be another.", "The values leave out spin–orbit coupling.", "The remaining notes are on the crystal's structure and ground state.", "A partly filled 5f shell has several states in r²SCAN, and a calculation can end in one that is up to 0.1 eV per atom above the lowest, with another gap and another ranking of the magnetic orders. In our tests, r²SCAN's volumes for metals with moments on plutonium ran from 6% too small to 10% too large.", "The moments on plutonium are the spins alone, without the orbital moment, which opposes the spin and is usually as large or larger. The real moments on plutonium, and their order, may be quite different, and in many such metals they vanish. With five 5f electrons plutonium's real moment is about 1 μB at most, and with six it is zero, so a larger spin here doesn't mean a larger real moment.", "DFT can miss strong correlation in the 5f bands of plutonium, so the real states at the Fermi level may be quite different.", "r²SCAN can give a metal moments that are too large, or that the real one lacks, and can choose the wrong order."], "caution": "The crystal's structure or ground state is in some doubt; see the notes after the results.", "values": {"is_altermagnet": false, "largest_spin_moment_within_a_sphere_μB": 4.84}, "structure": {"cell": {"a": 4.176, "c": 9.67}, "sites": [["Pu", "2a", 0, 0, 0], ["Ru", "4d", 0, 0.5, 0.25], ["Si", "4e", 0, 0, 0.3666]], "relaxed_in": "r²SCAN", "starting_structure": "a calculated one from the Materials Project"}, "ground_state": {"method": "r²SCAN", "program": "dft", "energy_above_hull_meV_per_atom": 0, "magnetic_order": "antiferromagnetic"}, "notes_on_the_results": {"notes": ["It isn't an altermagnet, since a translation takes one spin's atoms to the other's, which makes the two spins' bands the same at every k-point. None of the orders that were searched is one.", "The remaining notes are on the crystal's structure and ground state.", "In its magnetic order, a distortion strains the crystal by up to 0.3%, which is averaged out in the structure that is given.", "Spin–orbit coupling takes the ground state's density of states at the Fermi level from 0.45 to 0.66 per eV per atom. So large a change may come from a sharp peak, and is then unreliable."]}}